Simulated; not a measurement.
{"formula": "(BBrCl2)(BBr3)", "space_group": "Pm", "property": "Bader charges", "method": {"name": "r²SCAN+rVV10, with Bader's analysis of the density", "program": "our DFT code", "known_error": "In our tests on over 100 crystals, our DFT code's and VASP's mean charges of an element differed by 0.01 e in the median, and by about 0.3 e at most, in perchlorates, where our DFT code's match a calculation with all the electrons."}, "notes": ["Sites are numbered by element in the order of the structure's list, and are given only where an element's atoms differ by 0.05 e or more.", "A Bader charge is not an oxidation state: in a salt it's usually smaller, and in an alloy it also counts how the atoms share the space.", "Our own script averages the atoms' charges, and gives any maximum of the density on a bond between two like atoms of a non-metal or metalloid to those atoms.", "The remaining notes are on the crystal's structure and ground state.", "In a crystal of molecules, the gap in r²SCAN+rVV10 was typically 35 to 45% narrower than by G₀W₀ in our tests."], "structure": {"cell": {"a": 6.291, "b": 6.605, "c": 6.312, "beta": 119.88}, "sites": [["B", "1a", 0, 0, 0], ["B", "1b", 0.3343, 0.5, 0.6717], ["Br", "1a", -0.015, 0, 0.6922], ["Br", "1a", 0.3087, 0, 0.2922], ["Br", "1a", 0.7057, 0, 0.0147], ["Br", "1b", 0.0219, 0.5, 0.3816], ["Cl", "1b", 0.3516, 0.5, 0.9556], ["Cl", "1b", 0.5998, 0.5, 0.651]], "relaxed_in": "r²SCAN+rVV10", "starting_structure": "a calculated one from the Open Quantum Materials Database"}, "values": {"mean_charges_e": {"B": 1.86, "Br": -0.57, "Cl": -0.71}, "charges_of_unlike_sites_e": {"B1": 1.73, "B2": 1.99}, "mean_basin_volumes_Å3": {"B": 4.4, "Br": 37.6, "Cl": 33.6}}, "ground_state": {"method": "r²SCAN+rVV10", "program": "our DFT code", "energy_above_hull_meV_per_atom": 3, "magnetic_order": "none"}, "run_times": {"this_property": ["Our DFT code, r²SCAN+rVV10 single point with Bader charges (8 atoms, 180 k-points): 44 s on 4 vCPUs (Intel Xeon)."]}}